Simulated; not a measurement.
{"material": "amorphous SiO₂/largely crystalline HfO₂ with an oxide layer of 50% P and 50% U", "family": "dipole layers between amorphous silica and largely crystalline hafnia", "design": {"dopant": "U", "codopant": "P", "share": 50}, "added_cations_1e14_per_cm2": {"P": 3.63, "U": 3.63}, "method": "Learned potentials made this structure. NEP89 quenched the two films, and PET-MAD relaxed them, and then, with every mass set to 25 u, melted the middle of the stack at 5000 K, held it at 3200 K for 4.5 ps, cooled it to 1400 K in 9 ps and then to 100 K, and relaxed it. r²SCAN at 500 eV (PAW, Γ point, dipole correction) then relaxed it for up to 12 steps, towards 0.12 eV/Å. Atoms tagged 0 stayed where the potentials put them, and those tagged 2 moved as one body. The undoped stacks' and crystalline oxides' values were calculated beforehand in the DFT code, with the same PAW files. A threshold shift is the vacuum step of a blank, which is the same stack with a layer of HfO₂, less this stack's. In trials with P alone, no chain of bonds joined the silica to the hafnia in 3 of 16 cells. The shift of such a cell is that of two separate faces with the oxide between them, and not of a bonded gate stack.", "check_against_measurements": "This method missed its check: for six elements, differences between mean shifts were 0.32 V off, where 0.25 was allowed and predicting no change gives 0.44. That supports a large change's direction, and not its size. The other quantities are unchecked. No measured shift was compared for P. No measured shift was compared for U.", "limits": "There is no silicon channel, gate metal or fixed charge, and the layer was put at the interface by hand. The potentials have no explicit long-range electrostatics. PET-MAD's energies favour large dipoles more than r²SCAN's do, so it probably exaggerates differences between layers. The slab's free faces can set its gap. The melt's height is fixed by an assumed volume for each oxide, which the added thickness mostly repeats.", "note": "This is one small glass. Its step scatters from glass to glass by 0.6 to 1.2 V, depending on the layer, so only the mean of many is a prediction. A state's shares are as the DFT code divides it among the atoms, and another division would give other shares.", "zero_of_the_shifts": "The blank only adds HfO₂ to HfO₂, which should shift nothing, yet its vacuum step lies 0.26 ± 0.05 V from that of the stack with no layer, for an unknown cause. So the zero of these shifts is unsure by about that much, and those from the blank were mostly more negative than the measured ones.", "threshold_shift_of_all_cells_V": {"mean": -0.467, "standard_error": 0.073, "cells": 119, "mean_from_the_stack_with_no_layer": -0.19}, "r2SCAN": {"vacuum_step_hafnia_less_silica_eV": -0.636, "slab_gap_eV": 1.027, "highest_filled_state_shares": {"O": 0.96, "Si": 0.0, "Hf": 0.04, "U": 0.0, "P": 0.0}, "lowest_empty_state_shares": {"O": 0.08, "Si": 0.0, "Hf": 0.0, "U": 0.91, "P": 0.0}, "threshold_shift_V": -1.066, "largest_force_left_eV_per_angstrom": 0.302, "dopants": {"P": {"effective_coordination_number": 3.97, "oxygen_bond_angstrom": 1.532, "share_of_its_oxygens_on_Si": 0.19, "share_of_its_oxygens_on_Hf": 0.44}, "U": {"effective_coordination_number": 3.74, "oxygen_bond_angstrom": 1.947, "share_of_its_oxygens_on_Si": 0.19, "share_of_its_oxygens_on_Hf": 0.25}}, "Si_O_Si_bridges": 44, "oxygens_on_one_Si": 8, "O_O_bonds": 0}, "structure_from_the_learned_potentials": {"cell_angstrom": [10.5, 10.5, 30.0], "elements": "O O O O O Si Si Si Si O Si Si O O O O O O O O Si Si O O Si Si O O O O Si O O Si Si O O Si O O Si Si Si Si O Si O O O O O O Si Si O O O Si O O O O O Si O O O O O Si O O Hf O Hf Hf Hf Hf O O O O O O O O O O O Hf O O O O O O O O O O O O O O Hf Hf Hf O O O O O Hf Hf Hf O O O O O Hf Hf Hf Hf Hf Hf O Hf O Hf Hf O O O O O Hf Hf O O Hf O O O O U P O O O U U P U O O O P O O O O O O O O O O O O P O O O", "tags": "011010011110010011100101011000111100001111111011100001110000000000111001221111211121211221222121121212211212212121211212122122221122111121222112111111111111111111111111111111", "positions_angstrom": [[1.5, 6.109, 8.388], [3.754, 0.318, 16.75], [9.886, 9.461, 11.882], [9.453, 1.032, 5.061], [9.454, 6.879, 12.157], [4.208, 8.184, 6.066], [9.647, 2.476, 5.856], [8.984, 5.124, 14.917], [10.359, 7.998, 11.362], [3.732, 9.518, 10.409], [7.43, 4.193, 9.407], [3.072, 6.487, 8.255], [7.533, 4.379, 7.758], [8.712, 4.751, 13.345], [8.498, 3.562, 5.443], [2.8, 2.696, 7.38], [2.104, 1.538, 9.588], [8.513, 4.894, 10.48], [4.127, 5.274, 11.846], [9.347, 2.106, 7.419], [7.524, 4.675, 6.171], [8.404, 5.627, 11.979], [7.769, 8.031, 7.5], [2.089, 3.529, 11.378], [6.704, 9.218, 7.53], [0.503, 7.411, 8.591], [6.79, 5.954, 12.086], [3.265, 4.152, 5.296], [8.193, 6.123, 5.787], [9.105, 8.671, 5.26], [2.112, 1.898, 11.159], [6.272, 2.733, 17.96], [8.903, 0.459, 9.57], [7.705, 1.192, 10.447], [9.963, 10.041, 5.573], [0.976, 9.902, 5.053], [5.645, 8.907, 6.345], [2.952, 1.328, 8.245], [3.547, 1.441, 11.768], [0.751, 1.246, 11.75], [5.685, 4.868, 11.545], [2.605, 8.331, 10.216], [9.896, 0.54, 12.323], [2.904, 4.407, 12.461], [9.978, 7.523, 9.84], [2.338, 2.895, 5.824], [8.468, 1.223, 11.874], [3.432, 6.979, 9.783], [5.969, 4.712, 9.936], [3.351, 7.867, 7.419], [0.69, 3.065, 5.692], [9.98, 10.101, 7.195], [4.397, 5.188, 5.934], [5.028, 10.242, 9.667], [5.86, 9.086, 8.911], [5.948, 3.419, 12.27], [5.934, 4.643, 5.731], [2.359, 10.478, 5.668], [3.961, 5.355, 7.502], [3.424, 9.337, 5.246], [2.252, 0.192, 7.3], [2.692, 1.472, 5.074], [4.458, 0.77, 8.509], [8.807, 7.499, 6.393], [10.143, 7.243, 7.256], [4.354, 6.725, 5.319], [1.534, 8.636, 8.995], [7.515, 2.606, 9.704], [5.923, 0.412, 13.724], [9.003, 0.622, 7.976], [7.481, 0.161, 7.547], [1.535, 8.024, 11.457], [3.943, 5.003, 24.518], [5.093, 3.252, 24.943], [8.379, 8.071, 20.943], [5.283, 9.216, 19.865], [10.438, 10.466, 15.611], [0.528, 10.467, 19.321], [10.343, 3.262, 24.947], [7.564, 5.142, 18.687], [9.387, 6.41, 20.762], [1.464, 3.242, 21.312], [2.651, 3.26, 24.894], [8.185, 1.551, 18.989], [5.414, 5.004, 23.129], [7.31, 0.31, 16.351], [9.397, 3.958, 19.956], [5.413, 8.505, 23.126], [10.34, 10.261, 24.942], [2.769, 1.601, 20.831], [7.898, 10.259, 24.892], [7.94, 8.509, 22.935], [5.414, 1.507, 23.124], [1.457, 4.678, 18.863], [2.648, 10.257, 24.889], [1.7, 1.582, 19.068], [3.704, 10.201, 20.624], [2.692, 1.512, 22.934], [1.281, 10.328, 21.243], [2.691, 8.511, 22.93], [9.944, 0.002, 17.542], [5.09, 10.256, 24.939], [5.088, 6.754, 24.942], [6.027, 7.118, 16.864], [1.716, 3.225, 17.567], [1.279, 10.262, 23.416], [8.51, 3.399, 17.992], [7.942, 5.008, 22.937], [10.339, 6.758, 24.943], [1.684, 8.927, 19.035], [7.897, 6.762, 24.892], [3.252, 0.782, 14.335], [6.532, 3.256, 23.417], [6.316, 1.714, 20.022], [1.282, 3.262, 23.418], [4.19, 7.6, 20.319], [6.843, 6.752, 21.312], [7.943, 1.511, 22.936], [6.46, 10.414, 21.125], [7.9, 3.259, 24.894], [0.604, 4.924, 20.554], [3.941, 8.505, 24.515], [9.191, 8.509, 24.52], [7.77, 4.992, 20.714], [6.528, 6.756, 23.418], [9.194, 5.008, 24.521], [2.647, 6.761, 24.885], [3.946, 1.505, 24.518], [1.43, 6.749, 21.261], [8.016, 10.056, 18.33], [6.53, 10.257, 23.417], [0.163, 8.511, 23.13], [10.294, 2.887, 17.458], [6.852, 3.26, 21.198], [4.478, 8.804, 15.223], [3.379, 6.171, 17.761], [9.195, 1.511, 24.521], [2.516, 8.412, 20.855], [0.164, 1.514, 23.13], [2.692, 5.006, 22.932], [1.277, 6.76, 23.414], [0.829, 7.441, 17.08], [4.449, 2.269, 20.241], [0.163, 5.01, 23.128], [9.293, 9.632, 19.967], [5.76, 9.857, 15.886], [1.599, 5.436, 14.894], [5.403, 4.584, 16.586], [5.123, 5.067, 19.645], [8.211, 8.446, 16.982], [5.527, 6.103, 18.25], [2.584, 7.862, 17.151], [5.172, 3.118, 16.907], [4.89, 1.938, 13.384], [5.378, 2.262, 15.62], [1.789, 5.19, 13.344], [8.298, 6.58, 15.26], [2.693, 0.495, 15.705], [1.977, 4.26, 15.769], [1.82, 9.668, 15.597], [9.699, 8.687, 15.026], [0.066, 5.586, 15.012], [3.613, 3.44, 13.574], [9.935, 0.764, 13.925], [4.295, 8.589, 17.928], [2.4, 6.678, 15.17], [7.202, 8.686, 14.713], [3.78, 2.905, 17.486], [7.148, 8.373, 19.356], [6.004, 0.07, 18.52], [8.365, 8.088, 15.499], [8.468, 4.112, 16.023], [1.548, 1.458, 16.091], [6.201, 0.502, 10.57]]}, "structure_after_r2SCAN": {"cell_angstrom": [10.5, 10.5, 30.0], "elements": "O O O O O Si Si Si Si O Si Si O O O O O O O O Si Si O O Si Si O O O O Si O O Si Si O O Si O O Si Si Si Si O Si O O O O O O Si Si O O O Si O O O O O Si O O O O O Si O O Hf O Hf Hf Hf Hf O O O O O O O O O O O Hf O O O O O O O O O O O O O O Hf Hf Hf O O O O O Hf Hf Hf O O O O O Hf Hf Hf Hf Hf Hf O Hf O Hf Hf O O O O O Hf Hf O O Hf O O O O U P O O O U U P U O O O P O O O O O O O O O O O O P O O O", "tags": "011010011110010011100101011000111100001111111011100001110000000000111001221111211121211221222121121212211212212121211212122122221122111121222112111111111111111111111111111111", "positions_angstrom": [[1.5, 6.109, 8.388], [3.986, -0.038, 16.428], [9.888, 9.389, 11.822], [9.453, 1.032, 5.061], [9.503, 6.775, 12.142], [4.208, 8.184, 6.066], [9.647, 2.476, 5.856], [9.042, 4.822, 14.744], [10.374, 7.921, 11.351], [3.736, 9.494, 10.398], [7.45, 4.151, 9.383], [3.072, 6.487, 8.255], [7.533, 4.379, 7.758], [8.865, 4.497, 13.153], [8.498, 3.562, 5.443], [2.8, 2.696, 7.38], [2.063, 1.533, 9.559], [8.567, 4.862, 10.388], [4.195, 5.185, 11.853], [9.347, 2.106, 7.419], [7.524, 4.675, 6.171], [8.482, 5.507, 11.914], [7.769, 8.031, 7.5], [2.1, 3.5, 11.368], [6.704, 9.218, 7.53], [0.503, 7.402, 8.589], [6.871, 5.798, 12.106], [3.265, 4.152, 5.296], [8.193, 6.123, 5.787], [9.105, 8.671, 5.26], [2.074, 1.877, 11.127], [6.325, 2.535, 17.758], [8.914, 0.428, 9.566], [7.717, 1.159, 10.446], [9.963, 10.041, 5.573], [0.976, 9.902, 5.053], [5.645, 8.907, 6.345], [2.952, 1.328, 8.245], [3.52, 1.385, 11.692], [0.729, 1.219, 11.736], [5.742, 4.747, 11.554], [2.612, 8.305, 10.222], [9.898, 0.451, 12.292], [2.956, 4.34, 12.451], [9.977, 7.477, 9.83], [2.338, 2.895, 5.824], [8.474, 1.158, 11.879], [3.445, 6.958, 9.782], [5.995, 4.64, 9.94], [3.351, 7.867, 7.419], [0.69, 3.065, 5.692], [9.98, 10.101, 7.195], [4.397, 5.188, 5.934], [5.026, 10.229, 9.661], [5.86, 9.076, 8.906], [5.96, 3.267, 12.223], [5.934, 4.643, 5.731], [2.359, 10.478, 5.668], [3.961, 5.355, 7.502], [3.424, 9.337, 5.246], [2.252, 0.192, 7.3], [2.692, 1.472, 5.074], [4.458, 0.77, 8.509], [8.807, 7.499, 6.393], [10.143, 7.243, 7.256], [4.354, 6.725, 5.319], [1.534, 8.621, 9.006], [7.553, 2.568, 9.69], [5.839, 0.173, 13.454], [9.003, 0.622, 7.976], [7.481, 0.161, 7.547], [1.545, 7.965, 11.451], [3.722, 4.915, 24.267], [4.872, 3.164, 24.692], [8.15, 7.977, 20.716], [5.072, 9.014, 19.685], [10.57, 10.143, 15.488], [0.193, 10.608, 19.056], [10.122, 3.174, 24.696], [7.678, 5.057, 18.195], [9.108, 6.307, 20.508], [1.268, 3.124, 21.075], [2.43, 3.172, 24.643], [8.184, 1.273, 18.826], [5.192, 4.916, 22.878], [6.87, -0.232, 16.149], [9.211, 3.852, 19.714], [5.191, 8.417, 22.876], [10.118, 10.173, 24.691], [2.704, 1.488, 20.628], [7.676, 10.171, 24.642], [7.718, 8.421, 22.684], [5.193, 1.419, 22.873], [1.438, 4.465, 18.714], [2.427, 10.169, 24.639], [1.714, 1.468, 18.881], [3.545, 10.051, 20.526], [2.471, 1.424, 22.684], [1.005, 10.307, 20.97], [2.469, 8.423, 22.679], [9.712, -0.203, 17.214], [4.869, 10.168, 24.689], [4.866, 6.666, 24.691], [5.924, 6.92, 15.982], [1.749, 3.022, 17.438], [1.057, 10.174, 23.166], [8.54, 3.159, 17.808], [7.72, 4.92, 22.686], [10.118, 6.67, 24.692], [1.43, 9.123, 18.692], [7.675, 6.674, 24.642], [3.19, 0.546, 14.162], [6.31, 3.168, 23.166], [6.299, 1.48, 19.935], [1.06, 3.174, 23.168], [3.565, 7.585, 19.706], [6.573, 6.738, 21.088], [7.722, 1.423, 22.685], [6.334, 10.128, 20.981], [7.679, 3.171, 24.643], [0.422, 4.801, 20.325], [3.719, 8.417, 24.264], [8.97, 8.421, 24.27], [7.46, 4.95, 20.354], [6.306, 6.668, 23.167], [8.973, 4.92, 24.27], [2.425, 6.673, 24.635], [3.725, 1.417, 24.267], [1.152, 6.699, 20.986], [7.778, 9.789, 18.026], [6.308, 10.169, 23.166], [-0.059, 8.423, 22.88], [10.333, 2.539, 17.363], [6.714, 3.199, 20.933], [4.375, 8.401, 14.338], [3.66, 5.829, 17.483], [8.973, 1.423, 24.271], [2.075, 8.462, 20.597], [-0.057, 1.426, 22.88], [2.47, 4.918, 22.682], [1.055, 6.672, 23.163], [0.944, 6.858, 17.561], [4.427, 2.076, 20.064], [-0.059, 4.922, 22.878], [9.106, 9.399, 19.638], [5.625, 9.207, 15.271], [1.604, 5.298, 14.872], [5.517, 4.342, 16.286], [5.517, 5.275, 19.293], [8.158, 8.091, 16.743], [5.806, 6.049, 17.624], [2.604, 7.502, 17.376], [5.235, 2.898, 16.702], [4.855, 1.772, 13.298], [5.424, 2.074, 15.388], [1.896, 5.189, 13.326], [8.316, 6.265, 15.048], [2.781, 0.152, 15.571], [2.005, 4.067, 15.648], [1.952, 9.31, 15.536], [9.892, 8.296, 14.985], [0.076, 5.366, 14.952], [3.621, 3.308, 13.543], [9.967, 0.536, 13.902], [4.457, 8.272, 17.491], [2.259, 6.574, 15.309], [7.481, 8.427, 14.324], [3.838, 2.689, 17.249], [6.903, 8.134, 19.014], [5.862, -0.058, 18.533], [8.479, 7.772, 15.281], [8.55, 3.751, 15.794], [1.661, 1.099, 16.066], [6.203, 0.495, 10.552]]}, "run_times": ["melt and quench of 2 cells with the learned potential PET-MAD, 64 runs (174 atoms): 2,369 to 5,615 s each on 4 vCPUs (AMD EPYC, Intel Xeon).", "r²SCAN relaxation, 128 runs (174 atoms): 483 to 8,116 s each on 16 vCPUs (AMD EPYC, Intel Xeon).", "HSE06 single point, 4 runs (174 atoms): 619 to 844 s each on 16 vCPUs (AMD EPYC)."]}